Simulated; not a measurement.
{"formula": "Cs2KAmBr6", "space_group": "Fm-3m", "property": "magnetic ground state among collinear orders", "method": {"name": "r²SCAN+rVV10", "program": "dft", "known_error": "On compounds of Ce, Yb and the actinides in our tests, it told rightly whether a magnet has a net moment or is an antiferromagnet in 29 of 41, and gave moments to 30 of 43 that have no magnetic order."}, "notes": ["The moments are spins alone, and a site's is that within a sphere whose radius is about 0.4 of its atom's shortest bond.", "The values with spin–orbit coupling rest on a further run, with no atom moved and the spins started along c. All the others leave it out.", "Nearly all the compounds of Am from which the hull is built are copies of like elements' compounds, so a missing competing phase is likelier than usual.", "A partly filled 5f shell has several states in r²SCAN, and a calculation can end in one that is up to 0.1 eV per atom above the lowest, with another gap and another ranking of the magnetic orders. In our tests against measurement, r²SCAN bound trivalent americium too weakly, by about 0.8 eV for each Am atom, and tetravalent by 0.4. So it can make americium divalent where it really isn't.", "The moments on americium are the spins alone, without the orbital moment. In trivalent americium, the usual kind, the orbital moment cancels the spin, so americium may really have no moment.", "r²SCAN puts the filled 5f levels of americium too high and the empty ones too low, so the real gap may be much wider than r²SCAN's, as it was by 1.5 to 2 eV in our tests of three dioxides.", "With spin–orbit coupling a gap in r²SCAN+rVV10 is usually too narrow, so it needn't be nearer the real one than the gap without."], "caution": "Some of these results are doubtful; see the notes after them.", "values": {"magnetic_order": "ferromagnetic", "kind_of_order_is_decided_in_this_method": false, "net_moment_μB_per_formula_unit": 6.0, "magnetisation_T": 0.17, "site_moments_μB": {"Am": 5.82}, "with_spin_orbit": {"sizes_of_spin_moments_μB": {"Am": 5.62}, "net_spin_moment_μB_per_formula_unit": 5.84}, "without_it_on_the_same_k_points": {"sizes_of_spin_moments_μB": {"Am": 5.82}, "net_spin_moment_μB_per_formula_unit": 6.0}, "list_of_orders_from_another_structure_or_filling": [{"order": "parallel spins", "energy_meV_per_magnetic_atom": 0}, {"order": "spins opposed in 1/3 of the Am–Am pairs at 8.26 Å", "energy_meV_per_magnetic_atom": 0.6}, {"order": "spins opposed in all of the Am–Am pairs at 8.26 Å", "energy_meV_per_magnetic_atom": 0.7}]}, "structure": {"cell": {"a": 11.766}, "sites": [["Cs", "8c", 0.25, 0.25, 0.25], ["K", "4a", 0, 0, 0], ["Am", "4b", 0.5, 0.5, 0.5], ["Br", "24e", 0.2593, 0, 0]], "relaxed_in": "r²SCAN+rVV10", "starting_structure": "a guess, made by putting other elements into another crystal's structure, with its cell estimated from like compounds, by learned potentials and a fit to DFT's volumes"}, "ground_state": {"method": "r²SCAN+rVV10", "program": "dft", "energy_above_hull_meV_per_atom": 39}, "notes_on_the_results": {"notes": ["By their coarse meshes of k-points, the list's energies can be several meV off.", "The runs in the list of orders had another structure, spin state or filling of the orbitals than the ground state, so their energies don't measure the coupling of its spins.", "The magnetic order is undecided, since the lowest states are too close to rank with confidence. One of them has opposed spins and no net moment, and the values are for another. The spins lie 8.3 Å or more apart and hardly couple, so they would be paramagnetic at all but the lowest temperatures.", "This is the lowest state found from ten collinear starts. The list's distances and energies, per Am, are from rougher runs with fewer k-points, on one structure close to the final one. With the two compared states relaxed and with the full k-points, the best other state lies 0.3 meV per Am higher. In the rougher runs, an opposed order at +0.7 meV per Am has a gap in r²SCAN+rVV10 that is 0.13 eV wider than parallel spins'.", "Parallel spins gain 237 meV per Am on leaving the crystal's symmetry, under which the electrons share a degenerate level's orbitals equally. That comes from filling some of those orbitals rather than others, together with the distortion, and mostly from the filling if the atoms hardly move.", "Spin–orbit coupling, which the search of orders leaves out, splits an f shell's levels by itself, so the real crystal may gain nothing by distorting.", "A distortion to a lower symmetry strains the crystal by up to 1.5%, which is averaged out in the structure that is given."]}}